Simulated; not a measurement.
{"formula": "SnS2", "space_group": "R-3m", "property": "point defect", "of": {"defect": "Ni on Sn's site", "site": ["Sn", "6c", 0, 0, 0.4445]}, "method": {"name": "HSE06 supercell at one k-point, with the atoms held where r²SCAN+rVV10 left them after a search in PBEsol, and corrected for its size", "program": "VASP 6.6.1, with our DFT code for the band gap and the permittivities, and pydefect 0.10.1 for the correction", "known_error": "Twelve levels of V to Ni in five semiconductors, none an oxide or halide, lay 0.2 eV too near the valence band on average and up to 0.75."}, "notes": ["Charges from +2 to −4 were calculated, in a supercell of 63 atoms whose images lie 9.7 Å apart. There, at one mean-value k-point, away from Γ, VASP relaxed 33 defect structures with PBEsol, and then, with r²SCAN+rVV10, the best at each charge that the defect held. A relaxation stops, often at its first step in the second functional, once it is predicted to gain under 4 meV more in the first or 8 meV in the second, and that gain is counted. One that runs out of steps may have up to 50 meV left. The size correction (after Kumagai and Oba) uses a static permittivity of 5.6 to 16.9 by axis. Of two sites it is on the one that is lowest at a charge of −2, by 0.08 eV in PBEsol. Its other charges were started only there, and on another site its levels may differ.", "VASP then ran HSE06 on six of the defect's structures and on the perfect cell, with the atoms held. Those are the states that were stable in r²SCAN or might become so, with any other spin that lay lowest in PBEsol but that neither of the two could hold, and the hybrid hasn't tested any other charge. The valence-band top is the perfect cell's highest level, moved by r²SCAN's step from its k-point to the true top, and the gap of 2.3 eV is HSE06's by our DFT code. These values leave out spin–orbit coupling, which hardly changes the ground state's gap.", "The remaining notes are on the crystal's structure and ground state.", "The gap in r²SCAN+rVV10 is typically 20 to 30% too narrow, by our tests."], "caution": "Some of these results are doubtful; see the notes after them.", "values": {"stable_charges": null, "transition_levels": null}, "structure": {"cell": {"a": 3.661, "c": 53.699}, "sites": [["Sn", "3a", 0, 0, 0], ["Sn", "6c", 0, 0, 0.4445], ["S", "6c", 0, 0, 0.1385], ["S", "6c", 0, 0, 0.2494], ["S", "6c", 0, 0, 0.3606]], "relaxed_in": "r²SCAN+rVV10", "starting_structure": "a calculated one from the Materials Cloud three-dimensional crystals database, as copied in the data set Massive Atomic Diversity"}, "ground_state": {"method": "r²SCAN+rVV10", "program": "our DFT code", "energy_above_hull_meV_per_atom": 0, "magnetic_order": "none"}, "notes_on_the_results": {"notes": ["Its levels in HSE06 aren't settled, since not every run finished soundly.", "Counting from the valence-band top, the study from r²SCAN+rVV10's energies, in the same gap, has (+1/0) at 0.50 eV; (0/−1) at 1.73 eV. Not all of that study's levels are settled.", "These further numbers aren't settled. By HSE06's own states, at +2, +1, 0 and −1, (+1/0) lies 0.33 eV above the valence-band top, and (0/−1) lies 0.84 eV below the conduction-band bottom."]}, "run_times": {"this_property": ["Our DFT code, r²SCAN single point, 2 runs (9 atoms): 4 s (49 k-points) and 8 s (200 k-points) on 4 vCPUs (AMD EPYC).", "Our DFT code, r²SCAN single point with band energies, 3 runs (9 atoms): from 6 s (49 k-points, bands at 28 k-points) to 8 s (49 k-points, bands at 39 k-points) on 4 vCPUs (AMD EPYC), summing to 21 s.", "Our DFT code, HSE06 single point with band energies (9 atoms, 49 k-points, bands at 2 k-points): 26 s on 16 vCPUs (AMD EPYC).", "Our DFT code, r²SCAN DFPT Γ-point phonons, permittivity and Born charges with their ground state (9 atoms, 100 k-points, further k-points of its own for the field's response): 23 s on 16 vCPUs (AMD EPYC).", "pydefect, finite-size charge corrections, 38 runs: 2 to 5 s each on 4 vCPUs, summing to 1.9 min.", "Its runs, timed or not, include those on the perfect crystal, and the semilocal search for the defect's structures."]}}